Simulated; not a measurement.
{"formula": "SrLaAgTeS2", "space_group": "Cmcm", "property": "Bader charges", "method": {"name": "r²SCAN+rVV10, with Bader's analysis of the density", "program": "our DFT code", "known_error": "In our tests on over 100 crystals, our DFT code's and VASP's mean charges of an element differed by 0.01 e in the median, and by about 0.3 e at most, in perchlorates, where our DFT code's match a calculation with all the electrons."}, "notes": ["A Bader charge is not an oxidation state: in a salt it's usually smaller, and in an alloy it also counts how the atoms share the space.", "Our own script averages the atoms' charges, and gives any maximum of the density on a bond between two like atoms of a non-metal or metalloid to those atoms.", "The values leave out spin–orbit coupling.", "The remaining notes are on the crystal's structure and ground state.", "r²SCAN+rVV10 puts Cu's and Ag's filled d levels too high, so such a compound's gap is typically 0.6 to 1.1 eV too narrow, and can close."], "structure": {"cell": {"a": 4.2, "b": 14.276, "c": 11.504}, "sites": [["Ag", "4c", 0, 0.4872, 0.25], ["Sr", "4c", 0, 0.7898, 0.25], ["La", "4a", 0, 0, 0], ["Te", "4c", 0, 0.1123, 0.25], ["S", "8f", 0, 0.3748, 0.0802]], "relaxed_in": "r²SCAN+rVV10", "starting_structure": "a calculated one from the Open Quantum Materials Database"}, "values": {"mean_charges_e": {"Ag": 0.07, "Sr": 1.54, "La": 1.85, "Te": -0.98, "S": -1.24}, "mean_basin_volumes_Å3": {"Ag": 20.7, "Sr": 20.6, "La": 21.7, "Te": 41.7, "S": 33.9}}, "ground_state": {"method": "r²SCAN+rVV10", "program": "our DFT code", "energy_above_hull_meV_per_atom": 128, "magnetic_order": "none"}, "run_times": {"this_property": ["Our DFT code, r²SCAN+rVV10 single point with Bader charges (12 atoms, 108 k-points): 36 s on 4 vCPUs (AMD EPYC)."]}}